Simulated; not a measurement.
{"formula": "CrRu4Ga3", "space_group": "I4/mmm", "property": "magnetic ground state among collinear orders", "method": {"name": "r²SCAN", "program": "dft", "known_error": "On metals of V to Ni other than oxides and halides in our tests, it told rightly whether a magnet has a net moment or is an antiferromagnet in 82 of 96, made strong magnets' net moments 14% too large on average, and gave moments to 13 of 22 that have no magnetic order. Its competing phases and elements may have used any of our builds. Put on one zero, their energies agreed within 0.13 meV per atom in nine of ten, but about one magnetic run in fifty ended in another state."}, "notes": ["The moments are spins alone, and a site's is that within a sphere whose radius is about 0.4 of its atom's shortest bond.", "The polarisation is averaged over about 0.1 eV.", "Moments that are too large can reverse the polarisation's sign, as they do in iron.", "r²SCAN puts the magnetic metals Cr, Fe and Co too low in energy beside many of their compounds, so one that has been made can seem unstable, most of all where that element is among its competing phases.", "In our tests r²SCAN made most magnetic metals' net moments too large, a few by over half. A weak moment can be several times too large, and even a large one may not be real."], "caution": "Some of these results are doubtful; see the notes after them.", "values": {"magnetic_order": "ferromagnetic", "kind_of_order_is_decided_in_this_method": true, "net_moment_μB_per_formula_unit": 1.36, "magnetisation_T": 0.15, "site_moments_μB": {"Cr": 2.49, "Ru": -0.31}, "spin_polarisation_at_fermi_level_percent": 49, "list_of_orders": [{"order": "parallel spins", "energy_meV_per_magnetic_atom": 0}, {"order": "spins opposed in 1/4 of the Cr–Cr pairs at 4.24 Å and 1/4 at 6.69 Å", "energy_meV_per_magnetic_atom": 15.3}, {"order": "spins opposed in all of the Cr–Cr pairs at 4.24 Å and half at 6.69 Å", "energy_meV_per_magnetic_atom": 16.3}, {"order": "spins opposed in half of the Cr–Cr pairs at 4.24 Å and half at 6.69 Å", "energy_meV_per_magnetic_atom": 26}]}, "structure": {"cell": {"a": 4.243, "c": 11.956}, "sites": [["Cr", "2a", 0, 0, 0], ["Ru", "8g", 0, 0.5, 0.1268], ["Ga", "2b", 0, 0, 0.5], ["Ga", "4e", 0, 0, 0.249]], "relaxed_in": "r²SCAN", "starting_structure": "a calculated one from the Alexandria database"}, "ground_state": {"method": "r²SCAN", "program": "dft", "energy_above_hull_meV_per_atom": 2}, "notes_on_the_results": {"notes": ["By their coarse meshes of k-points, the list's energies can be several meV off.", "The opposed moments on Ru are too small to count in the order's name, and over 0.5 μB they would make it ferrimagnetic.", "This is the lowest state found from seven collinear starts. The list's distances and energies, per Cr, are from rougher runs with fewer k-points, on the structure relaxed from parallel spins. With the full k-points, and relaxed only where that promised a gain, the best other state (spins opposed in all of the pairs at 4.24 Å and half at 6.69 Å) lies 9.3 meV per Cr higher. The list leaves out further states, from +31 up."]}}